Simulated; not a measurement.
{"material": "amorphous SiO₂/largely crystalline HfO₂ with an oxide layer of 50% Ca and 50% Na", "family": "dipole layers between amorphous silica and largely crystalline hafnia", "design": {"dopant": "Na", "codopant": "Ca", "share": 50}, "added_cations_1e14_per_cm2": {"Ca": 3.63, "Na": 3.63}, "method": "Learned potentials made this structure. NEP89 quenched the two films, and PET-MAD relaxed them, and then, with every mass set to 25 u, melted the middle of the stack at 5000 K, held it at 3200 K for 4.5 ps, cooled it to 1400 K in 9 ps and then to 100 K, and relaxed it. r²SCAN at 500 eV (PAW, Γ point, dipole correction) then relaxed it for up to 12 steps, towards 0.12 eV/Å. Atoms tagged 0 stayed where the potentials put them, and those tagged 2 moved as one body. The undoped stacks' and crystalline oxides' values were calculated beforehand in the DFT code, with the same PAW files. A threshold shift is the vacuum step of a blank, which is the same stack with a layer of HfO₂, less this stack's.", "check_against_measurements": "This method missed its check: for six elements, differences between mean shifts were 0.32 V off, where 0.25 was allowed and predicting no change gives 0.44. That supports a large change's direction, and not its size. The other quantities are unchecked. No measured shift was compared for Ca. No measured shift was compared for Na.", "limits": "There is no silicon channel, gate metal or fixed charge, and the layer was put at the interface by hand. The potentials have no explicit long-range electrostatics. PET-MAD's energies favour large dipoles more than r²SCAN's do, so it probably exaggerates differences between layers. The slab's free faces can set its gap. The melt's height is fixed by an assumed volume for each oxide, which the added thickness mostly repeats.", "note": "This is one small glass. Its step scatters from glass to glass by 0.6 to 1.2 V, depending on the layer, so only the mean of many is a prediction. A state's shares are as the DFT code divides it among the atoms, and another division would give other shares.", "zero_of_the_shifts": "The blank only adds HfO₂ to HfO₂, which should shift nothing, yet its vacuum step lies 0.26 ± 0.05 V from that of the stack with no layer, for an unknown cause. So the zero of these shifts is unsure by about that much, and those from the blank were mostly more negative than the measured ones.", "threshold_shift_of_all_cells_V": {"mean": -1.185, "standard_error": 0.087, "cells": 128, "mean_from_the_stack_with_no_layer": -0.92}, "r2SCAN": {"vacuum_step_hafnia_less_silica_eV": -1.211, "slab_gap_eV": 3.94, "highest_filled_state_shares": {"O": 0.94, "Si": 0.04, "Hf": 0.0, "Na": 0.0, "Ca": 0.02}, "lowest_empty_state_shares": {"O": 0.44, "Si": 0.01, "Hf": 0.52, "Na": 0.01, "Ca": 0.01}, "threshold_shift_V": 0.204, "largest_force_left_eV_per_angstrom": 0.489, "dopants": {"Ca": {"effective_coordination_number": 4.41, "oxygen_bond_angstrom": 2.314, "share_of_its_oxygens_on_Si": 0.69, "share_of_its_oxygens_on_Hf": 0.56}, "Na": {"effective_coordination_number": 4.57, "oxygen_bond_angstrom": 2.367, "share_of_its_oxygens_on_Si": 0.63, "share_of_its_oxygens_on_Hf": 0.63}}, "Si_O_Si_bridges": 40, "oxygens_on_one_Si": 16, "O_O_bonds": 0}, "structure_from_the_learned_potentials": {"cell_angstrom": [10.5, 10.5, 28.0], "elements": "O Si O Si O O O O O O Si O Si O O O O Si O Si O O O Si O O Si O O O O Si Si Si O O Si O Si O O O O O O O Si Si Si O Si O Si Si O Si O O O O Si O Si Si O O O O O O Si O O Hf O O Hf Hf Hf Hf O Hf O O Hf O Hf Hf Hf Hf O Hf O O O Hf O O Hf Hf O O O O O O O O O O O Hf Hf O O O O O Hf O Hf Hf O Hf Hf O O O Hf O O O O O O O Hf O O O O O O O O O Na Na Ca Na O O Ca Na O O Ca Ca", "tags": "01110011101001001010010001100110000011100011000111010000011110111111101121121222211212222111122112211222212212121121222121121112222112111112121111111111111111", "positions_angstrom": [[3.092, 1.121, 7.478], [0.68, 9.366, 10.461], [5.094, 6.098, 9.838], [3.512, 6.565, 14.729], [2.183, 6.984, 5.687], [3.866, 6.94, 7.728], [1.875, 2.383, 9.306], [10.169, 8.333, 9.66], [5.624, 0.937, 10.336], [9.058, 6.115, 8.396], [6.192, 9.957, 10.726], [5.565, 9.463, 7.32], [1.804, 0.98, 8.444], [0.074, 5.985, 10.536], [3.583, 2.873, 5.664], [0.832, 9.074, 6.326], [8.548, 1.426, 10.132], [8.568, 6.41, 6.886], [1.67, 10.213, 9.491], [7.041, 9.083, 7.882], [3.903, 4.361, 7.961], [6.533, 6.204, 17.253], [1.005, 6.893, 7.999], [4.42, 4.039, 6.447], [9.868, 6.897, 5.997], [6.942, 7.082, 12.647], [5.52, 2.458, 10.974], [9.535, 0.22, 5.318], [8.294, 2.97, 7.947], [8.901, 1.455, 12.934], [2.537, 6.91, 13.37], [8.001, 0.454, 5.85], [0.483, 0.132, 6.052], [3.167, 1.306, 5.873], [6.786, 10.088, 5.112], [8.024, 4.979, 6.263], [1.391, 8.108, 13.156], [7.654, 5.564, 14.647], [10.309, 4.529, 11.279], [7.524, 7.674, 7.128], [7.779, 2.079, 5.672], [0.487, 0.898, 7.499], [6.892, 9.093, 9.491], [1.303, 3.777, 11.39], [7.997, 10.326, 7.38], [5.934, 3.531, 6.654], [3.774, 6.914, 6.083], [8.144, 2.9, 9.569], [2.511, 3.576, 10.24], [1.476, 8.459, 11.553], [7.532, 3.424, 6.596], [1.711, 9.436, 14.002], [3.947, 5.738, 8.834], [5.308, 9.598, 5.723], [4.627, 8.132, 5.372], [0.841, 7.464, 6.475], [4.285, 0.281, 5.306], [6.633, 3.28, 10.056], [5.14, 9.21, 11.615], [10.197, 10.303, 11.338], [8.84, 0.684, 11.543], [4.343, 5.45, 5.619], [10.36, 6.771, 9.147], [6.604, 6.774, 14.163], [6.856, 8.039, 15.165], [9.74, 4.675, 12.765], [3.967, 3.047, 10.826], [2.655, 5.15, 9.776], [7.562, 10.136, 11.705], [1.712, 0.873, 5.241], [6.449, 4.879, 18.138], [6.004, 2.487, 12.517], [3.793, 3.134, 20.881], [6.782, 8.325, 17.239], [5.999, 3.418, 17.504], [8.993, 8.38, 22.835], [9.423, 6.462, 15.044], [10.29, 3.129, 22.464], [2.379, 8.381, 21.363], [5.042, 3.129, 22.465], [6.514, 10.129, 21.073], [3.188, 10.064, 15.252], [2.879, 10.194, 17.261], [9.042, 6.628, 20.878], [6.731, 1.232, 17.259], [8.993, 1.382, 22.835], [10.29, 6.628, 22.463], [10.291, 10.128, 22.464], [7.627, 1.379, 21.36], [1.553, 4.754, 17.217], [2.772, 8.43, 19.326], [4.156, 3.1, 18.829], [2.728, 1.445, 19.218], [9.042, 10.128, 20.878], [3.744, 8.382, 22.839], [1.52, 1.361, 17.5], [7.119, 1.841, 15.44], [3.744, 4.886, 22.84], [2.378, 4.882, 21.364], [3.717, 6.687, 18.823], [3.596, 7.987, 15.478], [0.934, 4.88, 22.886], [3.744, 1.382, 22.838], [8.993, 4.881, 22.836], [1.265, 6.631, 21.075], [0.186, 10.418, 17.089], [9.044, 3.13, 20.877], [6.187, 8.378, 22.884], [0.064, 1.391, 19.188], [6.515, 3.129, 21.075], [9.056, 7.294, 16.799], [5.041, 10.128, 22.465], [9.486, 10.172, 18.67], [10.433, 8.406, 19.008], [6.186, 1.379, 22.886], [5.022, 6.249, 14.114], [1.264, 3.13, 21.076], [1.265, 10.131, 21.075], [7.628, 4.879, 21.36], [8.052, 1.692, 18.817], [2.377, 1.381, 21.364], [9.349, 6.832, 18.777], [0.277, 2.983, 17.206], [7.627, 8.38, 21.36], [4.181, 9.996, 18.728], [10.432, 5.078, 18.592], [2.625, 4.749, 19.225], [3.793, 10.131, 20.88], [5.041, 6.629, 22.464], [6.514, 6.629, 21.073], [3.793, 6.632, 20.88], [5.22, 1.322, 18.779], [7.995, 10.058, 17.301], [0.935, 8.38, 22.887], [2.06, 1.321, 15.457], [7.802, 8.205, 19.146], [9.563, 3.104, 18.833], [2.981, 3.153, 17.187], [7.836, 4.748, 19.061], [0.935, 1.379, 22.888], [2.355, 6.541, 17.413], [6.186, 4.878, 22.886], [5.123, 5.038, 19.095], [10.417, 7.568, 13.643], [9.258, 3.833, 10.273], [5.135, 8.137, 18.509], [1.401, 8.485, 17.371], [8.614, 7.846, 11.543], [7.879, 3.39, 13.624], [1.335, 4.743, 13.667], [4.502, 0.701, 14.492], [3.004, 5.104, 15.252], [3.863, 2.786, 15.087], [0.001, 0.543, 14.626], [0.264, 5.271, 15.663], [5.534, 10.04, 16.995], [4.866, 7.065, 11.72], [6.514, 0.423, 13.743]]}, "structure_after_r2SCAN": {"cell_angstrom": [10.5, 10.5, 28.0], "elements": "O Si O Si O O O O O O Si O Si O O O O Si O Si O O O Si O O Si O O O O Si Si Si O O Si O Si O O O O O O O Si Si Si O Si O Si Si O Si O O O O Si O Si Si O O O O O O Si O O Hf O O Hf Hf Hf Hf O Hf O O Hf O Hf Hf Hf Hf O Hf O O O Hf O O Hf Hf O O O O O O O O O O O Hf Hf O O O O O Hf O Hf Hf O Hf Hf O O O Hf O O O O O O O Hf O O O O O O O O O Na Na Ca Na O O Ca Na O O Ca Ca", "tags": "01110011101001001010010001100110000011100011000111010000011110111111101121121222211212222111122112211222212212121121222121121112222112111112121111111111111111", "positions_angstrom": [[3.092, 1.121, 7.478], [0.745, 9.283, 10.28], [5.219, 5.987, 9.709], [3.722, 6.487, 14.362], [2.183, 6.984, 5.687], [3.866, 6.94, 7.728], [1.83, 2.388, 9.285], [10.112, 8.339, 9.535], [5.661, 0.915, 10.562], [9.058, 6.115, 8.396], [6.328, 9.953, 10.825], [5.565, 9.463, 7.32], [1.804, 0.98, 8.444], [0.046, 5.981, 10.526], [3.583, 2.873, 5.664], [0.832, 9.074, 6.326], [8.656, 1.397, 10.028], [8.568, 6.41, 6.886], [1.754, 10.162, 9.384], [7.041, 9.083, 7.882], [3.903, 4.361, 7.961], [6.576, 6.222, 17.005], [1.005, 6.893, 7.999], [4.42, 4.039, 6.447], [9.868, 6.897, 5.997], [7.306, 6.73, 12.408], [5.506, 2.507, 10.981], [9.535, 0.22, 5.318], [8.294, 2.97, 7.947], [9.298, 1.582, 12.719], [2.816, 6.812, 12.949], [8.001, 0.454, 5.85], [0.483, 0.132, 6.052], [3.167, 1.306, 5.873], [6.786, 10.088, 5.112], [8.024, 4.979, 6.263], [1.64, 7.963, 12.749], [7.843, 5.36, 14.565], [10.342, 4.553, 11.31], [7.524, 7.674, 7.128], [7.779, 2.079, 5.672], [0.487, 0.898, 7.499], [6.922, 9.141, 9.498], [1.297, 3.76, 11.342], [7.997, 10.326, 7.38], [5.934, 3.531, 6.654], [3.774, 6.914, 6.083], [8.169, 2.887, 9.566], [2.507, 3.578, 10.198], [1.631, 8.246, 11.139], [7.532, 3.424, 6.596], [1.904, 9.404, 13.415], [3.947, 5.738, 8.834], [5.308, 9.598, 5.723], [4.627, 8.132, 5.372], [0.841, 7.464, 6.475], [4.285, 0.281, 5.306], [6.639, 3.194, 10.002], [5.457, 9.062, 11.778], [10.339, 10.214, 11.24], [9.045, 0.691, 11.435], [4.343, 5.45, 5.619], [10.354, 6.757, 9.127], [6.897, 6.562, 13.939], [7.169, 7.955, 14.774], [9.924, 4.718, 12.863], [3.942, 2.994, 10.735], [2.672, 5.163, 9.781], [7.76, 10.175, 11.724], [1.712, 0.873, 5.241], [6.989, 4.811, 17.71], [5.885, 2.857, 12.489], [4.468, 3.072, 20.327], [7.414, 8.287, 16.848], [6.589, 3.394, 16.995], [9.668, 8.318, 22.282], [9.789, 6.178, 14.536], [10.965, 3.067, 21.91], [3.054, 8.319, 20.809], [5.717, 3.067, 21.911], [7.189, 10.067, 20.519], [3.397, 10.065, 14.593], [3.52, 10.242, 16.62], [9.718, 6.566, 20.324], [7.306, 1.186, 16.83], [9.668, 1.32, 22.281], [10.965, 6.566, 21.909], [10.966, 10.066, 21.91], [8.302, 1.317, 20.806], [2.296, 4.71, 16.74], [3.481, 8.348, 18.739], [4.763, 3.02, 18.298], [3.37, 1.354, 18.67], [9.717, 10.066, 20.324], [4.419, 8.32, 22.285], [2.129, 1.319, 16.932], [7.294, 1.723, 14.97], [4.419, 4.824, 22.286], [3.053, 4.82, 20.81], [4.682, 6.627, 18.281], [3.737, 8.003, 14.948], [1.609, 4.818, 22.332], [4.419, 1.32, 22.284], [9.669, 4.819, 22.282], [1.94, 6.569, 20.521], [0.838, 10.316, 16.506], [9.719, 3.068, 20.323], [6.862, 8.316, 22.33], [0.719, 1.315, 18.589], [7.19, 3.067, 20.521], [9.254, 7.091, 16.343], [5.716, 10.066, 21.911], [10.154, 10.046, 18.089], [11.108, 8.278, 18.306], [6.861, 1.317, 22.332], [5.287, 6.185, 13.897], [1.94, 3.068, 20.522], [1.94, 10.069, 20.522], [8.303, 4.817, 20.806], [8.703, 1.677, 18.288], [3.052, 1.319, 20.81], [9.998, 6.706, 18.212], [0.92, 2.971, 16.635], [8.302, 8.318, 20.806], [4.74, 9.981, 18.181], [11.123, 5.0, 18.163], [3.293, 4.629, 18.67], [4.468, 10.069, 20.326], [5.716, 6.567, 21.91], [7.189, 6.567, 20.519], [4.468, 6.57, 20.326], [5.868, 1.256, 18.309], [8.637, 10.03, 16.728], [1.611, 8.318, 22.334], [2.452, 1.363, 14.824], [8.532, 8.21, 18.65], [10.25, 3.038, 18.292], [3.624, 3.033, 16.631], [8.468, 4.788, 18.434], [1.611, 1.317, 22.334], [3.332, 6.409, 16.888], [6.861, 4.816, 22.332], [5.817, 4.816, 18.853], [10.665, 7.488, 13.282], [9.176, 3.833, 10.439], [5.902, 8.285, 18.253], [2.204, 8.321, 16.826], [8.822, 7.932, 11.49], [7.935, 3.258, 13.418], [1.544, 3.889, 13.674], [4.9, 0.479, 13.914], [3.235, 4.989, 14.806], [4.636, 2.617, 14.474], [0.332, 0.473, 14.194], [0.733, 5.374, 15.428], [6.185, 9.976, 16.472], [5.175, 6.914, 11.582], [6.831, -0.392, 13.972]]}, "run_times": ["melt and quench of 2 cells with the learned potential PET-MAD, 64 runs (158 atoms): 2,185 to 5,118 s each on 4 vCPUs (AMD EPYC, Intel Xeon).", "r²SCAN relaxation, 128 runs (158 atoms): 114 to 1,376 s each on 16 vCPUs (AMD EPYC, Intel Xeon).", "HSE06 single point, 4 runs (158 atoms): 381 to 628 s each on 16 vCPUs (AMD EPYC)."]}